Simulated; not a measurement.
{"formula": "SrSe", "space_group": "Fm-3m", "property": "surface energy and band edges", "of": {"face": "(1 1 0)", "termination": "SrSe, with SrSe at 2.21 Å beneath it as cut"}, "method": {"name": "r²SCAN+rVV10 on a slab, with HSE06 for the band edges that are marked so", "program": "dft", "known_error": "In our tests on ten faces, ionisation energies were on average 0.4 eV off in HSE06 and 0.8 in r²SCAN, and up to 1.1 and 1.7 too low (MgO), and seven faces' affinities 0.3 and 0.4 eV off on average, and up to 0.9 and 1.2; the surface energy is untested."}, "notes": ["The band edges are the crystal's own, and leave out the face's states in the gap.", "The cut breaks 14.5 Sr–Se (3.12 Å) bonds per nm², for the two new faces together.", "The slab is bare and stoichiometric. A learned potential (PET-OMat) chose its cut and starting positions, from which r²SCAN+rVV10 relaxed it, with its middle held. A reconstruction may have been missed.", "The remaining notes are on the crystal's structure and ground state.", "The gap in r²SCAN+rVV10 is typically 20 to 30% too narrow, by our tests."], "structure": {"cell": {"a": 6.243}, "sites": [["Sr", "4a", 0, 0, 0], ["Se", "4b", 0.5, 0.5, 0.5]], "relaxed_in": "r²SCAN+rVV10", "starting_structure": "a measured one from the Crystallography Open Database", "slab": {"atoms": 20, "thickness_A": 22.1, "surface_cell": {"a": 4.41, "b": 6.24, "gamma": 90.0}}}, "values": {"surface_energy_J_per_m2": 0.94, "ionisation_energy_eV": 4.83, "electron_affinity_eV": 2.24, "ionisation_energy_hse06_eV": 5.1, "electron_affinity_hse06_eV": 2.03, "gap_at_face_eV": 2.07, "filled_surface_states_above_valence_top_eV": 0.52, "tensile_surface_stress_averaged_over_directions_N_per_m": 0.5, "outer_atoms_move_out_from_slab_middle_A": {"Sr": -0.16, "Se": 0.0}}, "measured": ["Measured on SrSe (Fm-3m): electron affinity 1.77 eV (temperature dependence of conductivity and thermionic emission)."], "ground_state": {"method": "r²SCAN+rVV10", "program": "dft", "energy_above_hull_meV_per_atom": 0, "magnetic_order": "none"}, "notes_on_the_results": {"notes": ["Another cut of this face gives 0.77 J/m²."]}, "run_times": {"this_property": ["The learned potential PET-OMat, first guess at the structure, which DFT may not use (2 atoms): 8 s on 4 vCPUs (AMD EPYC).", "The learned potential PET-OMat, screening and relaxations of candidate slabs, 3 runs (at most 128 atoms): from 22 s (1 face) to 37 s (8 faces) on 16 vCPUs, summing to 91 s.", "r²SCAN+rVV10 relaxation in a fixed cell, 2 runs (16 k-points, cell with vacuum): 12 s (10 atoms, 4 steps) and 19 s (14 atoms, 3 steps) on 4 vCPUs (AMD EPYC).", "r²SCAN+rVV10 relaxation in a fixed cell, 8 runs (cell with vacuum, 4 steps): from 10 s (14 atoms, 12 k-points) to 54 s (60 atoms, 6 k-points) on 16 vCPUs (AMD EPYC), summing to 3.3 min.", "r²SCAN+rVV10 single point, 14 runs: from 4 s (2 atoms, 200 k-points) to 42 s (44 atoms, 2 k-points, cell with vacuum) on 4 vCPUs (AMD EPYC), summing to 3.6 min.", "r²SCAN+rVV10 single point, 6 runs (cell with vacuum): from 12 s (22 atoms, 16 k-points) to 51 s (60 atoms, 8 k-points) on 16 vCPUs (AMD EPYC), summing to 2.6 min.", "r²SCAN+rVV10 single point with band energies, 5 runs (cell with vacuum): from 12 s (14 atoms, 25 k-points, bands at 23 k-points) to 92 s (60 atoms, 8 k-points, bands at 14 k-points) on 16 vCPUs (AMD EPYC), summing to 3.7 min.", "r²SCAN+rVV10 single point with band energies (2 atoms, 5×5×5 k-mesh, bands at 1 k-point): 4 s on 4 vCPUs (AMD EPYC).", "HSE06 single point with band energies (2 atoms, 5×5×5 k-mesh, bands at 1 k-point): 5 s on 16 vCPUs (AMD EPYC).", "HSE06 single point, 5 runs (cell with vacuum): from 30 s (10 atoms, 9 k-points) to 50 min (44 atoms, 2 k-points) on 16 vCPUs (AMD EPYC), summing to 63 min.", "Together these used 20 vCPU-hours.", "These runs were for 5 cuts of its faces together."]}}